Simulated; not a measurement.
{"formula": "AgScS2", "space_group": "R3m", "property": "band gap under pressure", "method": {"name": "r²SCAN, from cells of slightly less and more volume with the shape and atoms relaxed, at 0 K", "program": "dft", "known_error": "In our tests of r²SCAN on nine mostly stiff crystals without moments, the gap's dE/d ln V was on average 1.0 eV from the measured one and its dE/dP 7 meV per GPa, though a soft crystal's error per GPa can be many times that."}, "notes": ["The remaining notes are on the crystal's structure and ground state.", "r²SCAN puts Cu's and Ag's filled d levels too high, so such a compound's gap is typically 0.6 to 1.1 eV too narrow, and can close."], "caution": "Some of these results are doubtful; see the notes after them.", "values": {"gap_slope_with_pressure_meV_per_GPa": -22.5, "gap_slope_with_log_volume_eV": 1.73, "least_direct_gap_slope_with_log_volume_eV": 2.58, "hydrostatic_bulk_modulus_GPa": 77.1}, "structure": {"cell": {"a": 3.721, "c": 19.568}, "sites": [["Ag", "3a", 0, 0, 0], ["Sc", "3a", 0, 0, 0.1671], ["S", "3a", 0, 0, 0.574], ["S", "3a", 0, 0, 0.7599]], "relaxed_in": "r²SCAN", "starting_structure": "a calculated one from the Alexandria database"}, "ground_state": {"method": "r²SCAN", "program": "dft", "energy_above_hull_meV_per_atom": 39, "band_gap_eV": 1.73, "magnetic_order": "none"}, "notes_on_the_results": {"notes": ["With 2% less and more volume (steps of 0.02 in ln V), and the shape and atoms relaxed, the pressure changes by +1.62 and −1.47 GPa, which is a bulk modulus of 77.1 GPa. Each 1% of volume changes a by 0.32% and c by 0.36%.", "The r²SCAN gap changes by −36 meV when squeezed and by +34 meV when stretched, so dE/d ln V is 1.73 eV and dE/dP is −22.5 meV per GPa.", "The least direct gap changes by −52 meV when squeezed and by +51 meV when stretched, so its dE/d ln V is 2.58 eV and its dE/dP is −33.5 meV per GPa.", "In this method a strain lowers the structure's energy, so it is mechanically unstable, and these results are for it with its symmetry kept.", "The remaining notes are on the crystal's structure and ground state.", "The crystal lies 39 meV per atom above another structure of this formula, one from Alexandria in space group C2."]}, "run_times": {"this_property": ["r²SCAN relaxation in a fixed cell, 5 runs (4 atoms, 500 k-points): from 11 s (1 step) to 24 s (4 steps) on 4 vCPUs (Intel Xeon), summing to 89 s.", "r²SCAN single point with band energies, 3 runs (4 atoms, 108 k-points, bands at 38 k-points): 6 to 8 s each on 4 vCPUs (Intel Xeon), summing to 22 s.", "Together these used 7.4 vCPU-minutes."]}}